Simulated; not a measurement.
{"formula": "Ta2NiRu", "space_group": "I4/mmm", "property": "plasma frequency and Fermi velocity", "method": {"name": "r²SCAN", "program": "The DFT code and BoltzTraP2 26.3.1", "known_error": "In our tests on 28 metals, its plasma frequencies missed the measured ones by 13% in the median and were mostly too high, most of all in the magnets Fe and FeSn, at 1.7 and 2.6 times the measured."}, "notes": ["BoltzTraP2 interpolated the bands from 725 irreducible k-points. The sums over the Fermi surface are at 300 K, without spin–orbit coupling. The plasma frequency is Drude's, unscreened. All electrons are taken to have one mean free path λ, which isn't calculated. Correlations that make electrons heavier are left out."], "structure": {"cell": {"a": 4.043, "c": 7.297}, "sites": [["Ta", "4d", 0, 0.5, 0.25], ["Ni", "2a", 0, 0, 0], ["Ru", "2b", 0, 0, 0.5]], "relaxed_in": "r²SCAN", "starting_structure": "a calculated one from the Alexandria database"}, "values": {"plasma_frequency_eV": 5.59, "rms_fermi_velocity_1e5_m_per_s": 5.34, "resistivity_times_mean_free_path_1e-16_ohm_m2": 9.02, "lowest_plasma_frequency_eV": 4.17, "highest_plasma_frequency_eV": 6.17, "resistivity_times_mean_free_path_along_best_axis_1e-16_ohm_m2": 7.38, "resistivity_times_mean_free_path_along_worst_axis_1e-16_ohm_m2": 16.2}, "ground_state": {"method": "r²SCAN", "program": "dft", "energy_above_hull_meV_per_atom": 112, "magnetic_order": "none"}, "notes_on_the_results": {"notes": ["The plasma frequency is 6.17 eV in the ab plane and 4.17 along c, with a root mean square of 5.59. On their own k-mesh, these sums have 0.63 states per eV and atom at the Fermi level.", "The resistivity times λ is 7.38 × 10⁻¹⁶ Ω m² in the ab plane and 16.2 along c, with a harmonic mean of 9.02."]}, "run_times": {"this_property": ["r²SCAN single point with band energies, 5 runs (4 atoms, 800 k-points): from 7 s (bands at 114 k-points) to 23 s (bands at 320 k-points) on 4 vCPUs, summing to 72 s.", "BoltzTraP2, band interpolation and Boltzmann transport, 3 runs (4 atoms, 6 bands): from 10 s (114 irreducible k-points) to 12 s (725 irreducible k-points) on 4 vCPUs (AMD EPYC), summing to 32 s.", "Together these used 6.9 vCPU-minutes."]}}